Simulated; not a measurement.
{"formula": "NaSr2InCl6", "space_group": "R3", "property": "orbital make-up of the electronic states", "method": {"name": "r²SCAN+rVV10, with Löwdin's projections of the states", "program": "our DFT code", "known_error": "In our tests on 61 crystals, our DFT code and VASP agreed within 0.05 eV on a centre and 1 point on a share nine times in ten, but another choice of orbitals often changes a share by 10 to 60% of itself, and typically moves a centre by 0.1 eV, or by 0.3 for an early metal's d and 0.7 for a metal's p."}, "notes": ["Our DFT code projects the states on free atoms' orbitals, made orthogonal by Löwdin's method, and our own script averages over energy, so counts and shares are approximate.", "A shell's centre is the mean energy of the middle 80% of its filled states, over all its element's atoms, and its marks are the means around their 10% and 90% points. Its count includes its share of the bonds, so a formally empty shell has one too.", "Energies are from the valence-band top, and states are counted down to −17 eV. A shell may have gaps between its marks, so its centre is a mean and needn't be a level. Weight in a distant band can pull a mark far out, and the centre too.", "The shares of the highest filled and the lowest empty state are means over any states that are degenerate with them. Those within 0.3 eV can differ, since a flatter band nearby can outweigh that state.", "The rest of the states lies in shells that aren't named, such as most elements' outer s, or in no orbital, as between the atoms. Most metals' empty p shells aren't projected on, so their neighbours' counts and shares take in part of that weight.", "The empty d shell of Sr is projected on for the shares, and not for the counts.", "The d shell of Sr is wide enough to take in part of the neighbours' states, so its weight in the filled states can be too high.", "These states are calculated without spin–orbit coupling, which would split In 5p.", "The remaining notes are on the crystal's structure and ground state.", "The gap of a halide in r²SCAN+rVV10 is typically 25 to 35% too narrow, by our tests."], "structure": {"cell": {"a": 7.439, "c": 19.196}, "sites": [["Na", "3a", 0, 0, 0], ["Sr", "3a", 0, 0, 0.2051], ["Sr", "3a", 0, 0, 0.6949], ["In", "3a", 0, 0, 0.4821], ["Cl", "9b", 0.0197, 0.3568, 0.2703], ["Cl", "9b", 0.0735, 0.7102, 0.7683]], "relaxed_in": "r²SCAN+rVV10", "starting_structure": "a calculated one from the Alexandria database"}, "values": {"filled_shells": {"In 5s": {"electrons_per_atom": 1.9, "centre_eV": -1.87, "lower_mark_eV": -4.1, "upper_mark_eV": 0.0}, "In 5p": {"electrons_per_atom": 0.8, "centre_eV": null, "lower_mark_eV": null, "upper_mark_eV": -2.2}, "Cl 3p": {"electrons_per_atom": 5.7, "centre_eV": -2.47, "lower_mark_eV": -3.3, "upper_mark_eV": -1.9}}, "shares_within_0.3_eV_of_the_valence_band_top_percent": {"In 5s": 51, "Cl 3p": 44, "Sr 4d": 1, "the rest": 3}, "shares_within_0.3_eV_of_the_conduction_band_bottom_percent": {"In 5p": 69, "Cl 3p": 8, "Sr 4d": 5, "the rest": 18}, "shares_of_the_highest_filled_state_percent": {"In 5s": 51, "Cl 3p": 46, "Sr 4d": 1, "the rest": 2}, "shares_of_the_lowest_empty_state_percent": {"In 5p": 70, "Cl 3p": 6, "Sr 4d": 2, "the rest": 22}}, "ground_state": {"method": "r²SCAN+rVV10", "program": "our DFT code", "energy_above_hull_meV_per_atom": 82, "magnetic_order": "none"}, "notes_on_the_results": {"notes": ["Part of In 5p lies far down, among the s bands, which pull its lower mark down to −14.8 eV, and can pull its centre too, which comes out at −4.85 eV, so neither is given as a value."]}, "run_times": {"this_property": ["Our DFT code, r²SCAN+rVV10 single point with density of states, 2 runs (10 atoms, 4×4×4 k-mesh, 9×9×9 k-mesh for the density of states): 27 to 37 s each on 16 vCPUs (Intel Xeon).", "Of these, the runs added for the analysis of the shells (methods run: r²SCAN+rVV10) used 7.2 vCPU-minutes.", "Of these, the runs added for the analysis of the band edges (methods run: r²SCAN+rVV10) used 9.9 vCPU-minutes.", "A calculation may also rest on runs that weren't added for it."]}}